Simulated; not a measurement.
{"series": "Ions by the loss of X from Si(NMe2)2X, in the gas", "what_changes": "the ligand X", "about": "These values are gathered from the members' own records, and the series may have further members that aren't given here. A pair of members is compared in the methods that have both. The methods disagree on it if two put it in opposite orders, each by more than any stated margin, and it's otherwise too close to tell if one is within that margin. Signs are counted likewise. A percentage is null where the mean size is within the margin. Agreement between methods doesn't show that they're right.", "quantities": [{"quantity": "the threshold at 0 K of dissociative attachment, with the electron on what is lost, in eV", "methods_and_checks": ["A threshold is the least energy that an electron has to bring for the parts at rest, with no barrier or resonance calculated, and a negative one means that the step gives out energy. Single points in PySCF, in a triple-zeta basis with diffuse functions (quadruple zeta for CCSD(T)), on ωB97X-D3(BJ) structures, with a shared spin–orbit shift and, unless the value is vertical, zero-point energy. A member may never have been made. Each ion has the lowest form that any start reached. Other isomers weren't searched for, and may lie lower. Thresholds of attachment aren't checked against measurements."], "members": [{"member": "e⁻ + SiH(NMe2)2 → Si(NMe2)2 + H⁻ (X = H)", "ωB97M-V": 0.97, "PBE0-D3(BJ)": 1.34, "r²SCAN-D4": 1.37, "B2GP-PLYP-D3(BJ)": 1.32, "CCSD(T)": 1.1}, {"member": "e⁻ + SiMe(NMe2)2 → Si(NMe2)2 + CH3⁻ (X = Me)", "ωB97M-V": 1.59, "PBE0-D3(BJ)": 1.94, "r²SCAN-D4": 1.93, "B2GP-PLYP-D3(BJ)": 1.76, "CCSD(T)": 1.64}, {"member": "e⁻ + SiEt(NMe2)2 → Si(NMe2)2 + C2H5⁻ (X = Et)", "ωB97M-V": 1.72, "PBE0-D3(BJ)": 2.05, "r²SCAN-D4": 2.05, "B2GP-PLYP-D3(BJ)": 1.9, "CCSD(T)": 1.78}, {"member": "e⁻ + SiF(NMe2)2 → Si(NMe2)2 + F⁻ (X = F)", "ωB97M-V": 1.2, "PBE0-D3(BJ)": 1.45, "r²SCAN-D4": 1.6, "B2GP-PLYP-D3(BJ)": 1.31, "CCSD(T)": 1.29}, {"member": "e⁻ + SiCl(NMe2)2 → Si(NMe2)2 + Cl⁻ (X = Cl)", "ωB97M-V": -0.78, "PBE0-D3(BJ)": -0.47, "r²SCAN-D4": -0.4, "B2GP-PLYP-D3(BJ)": -0.61, "CCSD(T)": -0.69}, {"member": "e⁻ + SiBr(NMe2)2 → Si(NMe2)2 + Br⁻ (X = Br)", "ωB97M-V": -1.18, "PBE0-D3(BJ)": -0.85, "r²SCAN-D4": -0.8, "B2GP-PLYP-D3(BJ)": -0.99, "CCSD(T)": -1.11}, {"member": "e⁻ + SiI(NMe2)2 → Si(NMe2)2 + I⁻ (X = I)", "ωB97M-V": -1.6, "PBE0-D3(BJ)": -1.24, "r²SCAN-D4": -1.23, "B2GP-PLYP-D3(BJ)": -1.36, "CCSD(T)": -1.55}, {"member": "e⁻ + Si(NH2)(NMe2)2 → Si(NMe2)2 + NH2⁻ (X = NH2, amido)", "ωB97M-V": 1.73, "PBE0-D3(BJ)": 2.04, "r²SCAN-D4": 2.06, "B2GP-PLYP-D3(BJ)": 1.85, "CCSD(T)": 1.73}, {"member": "e⁻ + Si(NMe2)3 → Si(NMe2)2 + NMe2⁻ (X = NMe2, dimethylamido)", "ωB97M-V": 1.41, "PBE0-D3(BJ)": 1.64, "r²SCAN-D4": 1.63, "B2GP-PLYP-D3(BJ)": 1.56}, {"member": "e⁻ + Si(NMe2)2(NEtMe) → Si(NMe2)2 + NEtMe⁻ (X = NEtMe, ethylmethylamido)", "ωB97M-V": 1.29, "PBE0-D3(BJ)": 1.52, "r²SCAN-D4": 1.5, "B2GP-PLYP-D3(BJ)": 1.43}, {"member": "e⁻ + Si(NMe2)2(OH) → Si(NMe2)2 + OH⁻ (X = OH, hydroxo)", "ωB97M-V": 1.61, "PBE0-D3(BJ)": 1.9, "r²SCAN-D4": 1.99, "B2GP-PLYP-D3(BJ)": 1.72, "CCSD(T)": 1.65}, {"member": "e⁻ + Si(NMe2)2(OMe) → Si(NMe2)2 + OCH3⁻ (X = OMe, methoxo)", "ωB97M-V": 1.27, "PBE0-D3(BJ)": 1.48, "r²SCAN-D4": 1.56, "B2GP-PLYP-D3(BJ)": 1.44, "CCSD(T)": 1.38}, {"member": "e⁻ + Si(NMe2)2(OEt) → Si(NMe2)2 + OEt⁻ (X = OEt, ethoxo)", "ωB97M-V": 1.18, "PBE0-D3(BJ)": 1.38, "r²SCAN-D4": 1.43, "B2GP-PLYP-D3(BJ)": 1.33}, {"member": "e⁻ + Si(NMe2)2(OiPr) → Si(NMe2)2 + OiPr⁻ (X = OiPr, isopropoxo)", "ωB97M-V": 1.12, "PBE0-D3(BJ)": 1.33, "r²SCAN-D4": 1.37, "B2GP-PLYP-D3(BJ)": 1.27}], "agreement": {"margin": 0.05, "all methods": {"on_each_member's_sign": {"agree": 14, "disagree": 0}, "on_each_pair's_order": {"agree": 79, "disagree": 1, "too_close_to_tell": 11}}, "PBE0-D3(BJ) against ωB97M-V": {"on_each_member's_sign": {"agree": 14, "disagree": 0}, "on_each_pair's_order": {"agree": 83, "disagree": 0, "too_close_to_tell": 8}, "mean_difference": 0.284, "mean_absolute_difference_as_percent_of_the_mean_size": 21.3, "mean_absolute_difference_in_changes_between_members_as_percent_of_their_mean_size": 6.3}, "r²SCAN-D4 against ωB97M-V": {"on_each_member's_sign": {"agree": 14, "disagree": 0}, "on_each_pair's_order": {"agree": 83, "disagree": 1, "too_close_to_tell": 7}, "mean_difference": 0.324, "mean_absolute_difference_as_percent_of_the_mean_size": 24.3, "mean_absolute_difference_in_changes_between_members_as_percent_of_their_mean_size": 6.9}, "B2GP-PLYP-D3(BJ) against ωB97M-V": {"on_each_member's_sign": {"agree": 14, "disagree": 0}, "on_each_pair's_order": {"agree": 83, "disagree": 0, "too_close_to_tell": 8}, "mean_difference": 0.171, "mean_absolute_difference_as_percent_of_the_mean_size": 12.9, "mean_absolute_difference_in_changes_between_members_as_percent_of_their_mean_size": 5.5}, "CCSD(T) against ωB97M-V": {"on_each_member's_sign": {"agree": 10, "disagree": 0}, "on_each_pair's_order": {"agree": 43, "disagree": 0, "too_close_to_tell": 2}, "mean_difference": 0.069, "mean_absolute_difference_as_percent_of_the_mean_size": 5.1, "mean_absolute_difference_in_changes_between_members_as_percent_of_their_mean_size": 3.1}}}, {"quantity": "the threshold at 0 K of dissociative ionisation, in eV", "methods_and_checks": ["A threshold is the least energy that an electron has to bring for the parts at rest, with no barrier or resonance calculated, and a negative one means that the step gives out energy. Single points in PySCF, in a triple-zeta basis with diffuse functions (quadruple zeta for CCSD(T)), on ωB97X-D3(BJ) structures, with a shared spin–orbit shift and, unless the value is vertical, zero-point energy. A member may never have been made. Each ion has the lowest form that any start reached. Other isomers weren't searched for, and may lie lower. The check that follows covers only the members that are marked as within it. On 16 measured thresholds of dissociative ionisation (of halomethanes, three hydrides and three carbonyls), ωB97M-V is off by a mean of 0.25 eV (2.1%), which passes the limit of 3% that was set beforehand, as do its trends."], "members": [{"member": "e⁻ + SiH(NMe2)2 → Si(NMe2)2⁺ + H + 2 e⁻ (X = H)", "ωB97M-V": 9.29, "PBE0-D3(BJ)": 9.27, "r²SCAN-D4": 9.28, "B2GP-PLYP-D3(BJ)": 9.21, "CCSD(T)": 9.35}, {"member": "e⁻ + SiMe(NMe2)2 → Si(NMe2)2⁺ + CH3 + 2 e⁻ (X = Me)", "ωB97M-V": 9.2, "PBE0-D3(BJ)": 9.2, "r²SCAN-D4": 9.03, "B2GP-PLYP-D3(BJ)": 9.09, "CCSD(T)": 9.22}, {"member": "e⁻ + SiEt(NMe2)2 → Si(NMe2)2⁺ + C2H5 + 2 e⁻ (X = Et)", "ωB97M-V": 9.03, "PBE0-D3(BJ)": 9.0, "r²SCAN-D4": 8.84, "B2GP-PLYP-D3(BJ)": 8.93, "CCSD(T)": 9.09}, {"member": "e⁻ + SiF(NMe2)2 → Si(NMe2)2⁺ + F + 2 e⁻ (X = F)", "ωB97M-V": 12.09, "PBE0-D3(BJ)": 12.01, "r²SCAN-D4": 12.12, "B2GP-PLYP-D3(BJ)": 12.04, "CCSD(T)": 12.17}, {"member": "e⁻ + SiCl(NMe2)2 → Si(NMe2)2⁺ + Cl + 2 e⁻ (X = Cl)", "ωB97M-V": 10.36, "PBE0-D3(BJ)": 10.39, "r²SCAN-D4": 10.4, "B2GP-PLYP-D3(BJ)": 10.27, "CCSD(T)": 10.36}, {"member": "e⁻ + SiBr(NMe2)2 → Si(NMe2)2⁺ + Br + 2 e⁻ (X = Br)", "ωB97M-V": 9.61, "PBE0-D3(BJ)": 9.75, "r²SCAN-D4": 9.76, "B2GP-PLYP-D3(BJ)": 9.62, "CCSD(T)": 9.67}, {"member": "e⁻ + SiI(NMe2)2 → Si(NMe2)2⁺ + I + 2 e⁻ (X = I)", "ωB97M-V": 8.88, "PBE0-D3(BJ)": 9.06, "r²SCAN-D4": 9.01, "B2GP-PLYP-D3(BJ)": 8.92, "CCSD(T)": 8.92}, {"member": "e⁻ + Si(NH2)(NMe2)2 → Si(NMe2)2⁺ + NH2 + 2 e⁻ (X = NH2, amido)", "ωB97M-V": 9.95, "PBE0-D3(BJ)": 9.92, "r²SCAN-D4": 9.82, "B2GP-PLYP-D3(BJ)": 9.87, "CCSD(T)": 9.98}, {"member": "e⁻ + Si(NMe2)3 → Si(NMe2)2⁺ + NMe2 + 2 e⁻ (X = NMe2, dimethylamido)", "ωB97M-V": 9.44, "PBE0-D3(BJ)": 9.38, "r²SCAN-D4": 9.26, "B2GP-PLYP-D3(BJ)": 9.4}, {"member": "e⁻ + Si(NMe2)2(NEtMe) → Si(NMe2)2⁺ + NEtMe + 2 e⁻ (X = NEtMe, ethylmethylamido)", "ωB97M-V": 9.41, "PBE0-D3(BJ)": 9.35, "r²SCAN-D4": 9.23, "B2GP-PLYP-D3(BJ)": 9.38}, {"member": "e⁻ + Si(NMe2)2(OH) → Si(NMe2)2⁺ + OH + 2 e⁻ (X = OH, hydroxo)", "ωB97M-V": 10.88, "PBE0-D3(BJ)": 10.82, "r²SCAN-D4": 10.83, "B2GP-PLYP-D3(BJ)": 10.83, "CCSD(T)": 10.96}, {"member": "e⁻ + Si(NMe2)2(OMe) → Si(NMe2)2⁺ + OCH3 + 2 e⁻ (X = OMe, methoxo)", "ωB97M-V": 10.29, "PBE0-D3(BJ)": 10.2, "r²SCAN-D4": 10.18, "B2GP-PLYP-D3(BJ)": 10.31, "CCSD(T)": 10.45}, {"member": "e⁻ + Si(NMe2)2(OEt) → Si(NMe2)2⁺ + OEt + 2 e⁻ (X = OEt, ethoxo)", "note": "OEt keeps 1 imaginary mode, of up to 64i cm⁻¹, which pushing the atoms that way didn't remove.", "ωB97M-V": 10.28, "PBE0-D3(BJ)": 10.18, "r²SCAN-D4": 10.16, "B2GP-PLYP-D3(BJ)": 10.31}, {"member": "e⁻ + Si(NMe2)2(OiPr) → Si(NMe2)2⁺ + OiPr + 2 e⁻ (X = OiPr, isopropoxo)", "ωB97M-V": 10.4, "PBE0-D3(BJ)": 10.3, "r²SCAN-D4": 10.27, "B2GP-PLYP-D3(BJ)": 10.42}], "agreement": {"margin": 0.05, "all methods": {"on_each_member's_sign": {"agree": 14, "disagree": 0}, "on_each_pair's_order": {"agree": 82, "disagree": 3, "too_close_to_tell": 6}}, "PBE0-D3(BJ) against ωB97M-V": {"on_each_member's_sign": {"agree": 14, "disagree": 0}, "on_each_pair's_order": {"agree": 87, "disagree": 1, "too_close_to_tell": 3}, "mean_difference": -0.02, "mean_absolute_difference_as_percent_of_the_mean_size": 0.7, "mean_absolute_difference_in_changes_between_members_as_percent_of_their_mean_size": 9.4}, "r²SCAN-D4 against ωB97M-V": {"on_each_member's_sign": {"agree": 14, "disagree": 0}, "on_each_pair's_order": {"agree": 84, "disagree": 1, "too_close_to_tell": 6}, "mean_difference": -0.0657, "mean_absolute_difference_as_percent_of_the_mean_size": 1.2, "mean_absolute_difference_in_changes_between_members_as_percent_of_their_mean_size": 13.8}, "B2GP-PLYP-D3(BJ) against ωB97M-V": {"on_each_member's_sign": {"agree": 14, "disagree": 0}, "on_each_pair's_order": {"agree": 85, "disagree": 0, "too_close_to_tell": 6}, "mean_difference": -0.0364, "mean_absolute_difference_as_percent_of_the_mean_size": 0.5, "mean_absolute_difference_in_changes_between_members_as_percent_of_their_mean_size": 6.4}, "CCSD(T) against ωB97M-V": {"on_each_member's_sign": {"agree": 10, "disagree": 0}, "on_each_pair's_order": {"agree": 44, "disagree": 1}, "mean_difference": 0.059, "mean_absolute_difference_as_percent_of_the_mean_size": 0.6, "mean_absolute_difference_in_changes_between_members_as_percent_of_their_mean_size": 4.3}}}]}